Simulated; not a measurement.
{"formula": "Nb7S8", "space_group": "P3m1", "property": "electric field gradients and quadrupole couplings", "method": {"name": "r²SCAN", "program": "dft", "known_error": "In our tests on 74 crystals, 83 quadrupole couplings of various elements lay typically 10% from the measured ones, and within 25% four times in five, though small ones can be far off."}, "notes": ["The gradients are for atoms at rest. Vzz is the tensor's principal value of largest size. A coupling is the size of eQVzz/h, for the isotope's tabulated quadrupole moment Q (Stone, IAEA, INDC(NDS)-0833, 2021). A site's number counts its element's sites in the structure's order."], "caution": "Some of these results are doubtful; see the notes after them.", "values": {"sites": {"Nb1": {"Vzz_1e21_V_per_m2": -3.73, "asymmetry": 0.0, "Vzz_axis": "along c", "isotope": "93Nb", "quadrupole_coupling_size_MHz": 28.9, "highest_NQR_line_MHz": 4.81}, "Nb2": {"Vzz_1e21_V_per_m2": -2.57, "asymmetry": 0.26, "Vzz_axis": "towards a neighbouring S", "isotope": "93Nb", "quadrupole_coupling_size_MHz": 19.9, "highest_NQR_line_MHz": 3.3}, "Nb3": {"Vzz_1e21_V_per_m2": -2.95, "asymmetry": 0.14, "Vzz_axis": "at 42° to its shortest bond (to S)", "isotope": "93Nb", "quadrupole_coupling_size_MHz": 22.8, "highest_NQR_line_MHz": 3.8}, "S1": {"Vzz_1e21_V_per_m2": 0.25, "asymmetry": 0.0, "isotope": "33S", "quadrupole_coupling_size_MHz": 0.414, "highest_NQR_line_MHz": 0.207}, "S2": {"Vzz_1e21_V_per_m2": 0.72, "asymmetry": 0.0, "isotope": "33S", "quadrupole_coupling_size_MHz": 1.2, "highest_NQR_line_MHz": 0.601}, "S3": {"Vzz_1e21_V_per_m2": -3.91, "asymmetry": 0.11, "isotope": "33S", "quadrupole_coupling_size_MHz": 6.57, "highest_NQR_line_MHz": 3.29}, "S4": {"Vzz_1e21_V_per_m2": -1.52, "asymmetry": 0.72, "isotope": "33S", "quadrupole_coupling_size_MHz": 2.55, "highest_NQR_line_MHz": 1.38}}}, "structure": {"cell": {"a": 6.782, "c": 6.372}, "sites": [["Nb", "1a", 0, 0, 0], ["Nb", "3d", 0.473, 0.527, 0.4922], ["Nb", "3d", 0.526, 0.474, 0.9913], ["S", "1b", "1/3", "2/3", 0.2005], ["S", "1c", "2/3", "1/3", 0.6973], ["S", "3d", 0.1636, 0.8364, 0.7522], ["S", "3d", 0.8376, 0.1624, 0.259]], "relaxed_in": "r²SCAN", "starting_structure": "a calculated one from the Materials Project"}, "ground_state": {"method": "r²SCAN", "program": "dft", "energy_above_hull_meV_per_atom": 54, "magnetic_order": "none", "kind_of_order_is_decided_in_this_method": false}, "notes_on_the_results": {"notes": ["By Löwdin's projections, Nb1's d orbitals hold 4.39 electrons, and dxy + dx²−y² − (dxz + dyz)/2 − dz² is +0.11, with z along the axis of Vzz; Nb2's d orbitals hold 4.26 electrons, and dxy + dx²−y² − (dxz + dyz)/2 − dz² is −0.15, with z along the axis of Vzz; Nb3's d orbitals hold 4.28 electrons, and dxy + dx²−y² − (dxz + dyz)/2 − dz² is −0.13, with z along the axis of Vzz. These counts move charge from anions to cations, so they compare only between sites with like neighbours, and to about 0.03 electron. A positive imbalance makes Vzz more positive, but uneven p orbitals, which aren't counted, often outweigh it.", "At S1, S2, S3 and S4, a coarser mesh of k-points may change the gradient by up to a quarter, or by 0.04 × 10²¹ V/m² where it is small.", "The remaining notes are on the crystal's structure and ground state.", "The magnetic order is undecided, since the lowest states are too close to rank with confidence."]}, "run_times": {"this_property": ["r²SCAN single point with electric field gradients, 2 runs (15 atoms): 9 s (486 k-points) and 18 s (900 k-points) on 16 vCPUs (AMD EPYC).", "r²SCAN single point (15 atoms, 486 k-points): 48 s on 16 vCPUs (Intel Xeon).", "Together these used 20 vCPU-minutes."]}}